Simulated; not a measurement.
{"formula": "K2Zn(H2P2O7)2·2H2O", "space_group": "P-1", "property": "Bader charges", "method": {"name": "r²SCAN, with Bader's analysis of the density", "program": "our DFT code", "known_error": "In our tests on over 100 crystals, our DFT code's and VASP's mean charges of an element differed by 0.01 e in the median, and by about 0.3 e at most, in perchlorates, where our DFT code's match a calculation with all the electrons."}, "notes": ["Sites are numbered by element in the order of the structure's list, and are given only where an element's atoms differ by 0.05 e or more.", "A Bader charge is not an oxidation state: in a salt it's usually smaller, and in an alloy it also counts how the atoms share the space.", "Our own script averages the atoms' charges, and gives any maximum of the density on a bond between two like atoms of a non-metal or metalloid to those atoms.", "The remaining notes are on the crystal's structure and ground state.", "The gap in r²SCAN is typically 20 to 30% too narrow, by our tests."], "structure": {"cell": {"a": 6.835, "b": 7.364, "c": 7.549, "alpha": 80.39, "beta": 72.46, "gamma": 82.96}, "sites": [["K", "2i", 0.3898, 0.7611, 0.2008], ["Zn", "1a", 0, 0, 0], ["H", "2i", 0.113, 0.3133, 0.7837], ["H", "2i", 0.1278, 0.1747, 0.642], ["H", "2i", 0.2508, 0.4529, 0.0315], ["H", "2i", 0.4477, 0.2259, 0.4266], ["P", "2i", 0.179, 0.2232, 0.2539], ["P", "2i", 0.2502, 0.6873, 0.7409], ["O", "2i", 0.0487, 0.2084, 0.7657], ["O", "2i", 0.0626, 0.7345, 0.6484], ["O", "2i", 0.2079, 0.1046, 0.1027], ["O", "2i", 0.2432, 0.8242, 0.8697], ["O", "2i", 0.2417, 0.488, 0.8317], ["O", "2i", 0.2661, 0.1433, 0.413], ["O", "2i", 0.2671, 0.4153, 0.1639], ["O", "2i", 0.4343, 0.7099, 0.5591]], "relaxed_in": "r²SCAN", "starting_structure": "a measured one from the Crystallography Open Database"}, "values": {"mean_charges_e": {"K": 0.91, "Zn": 1.47, "H": 0.65, "P": 3.87, "O": -1.5}, "charges_of_unlike_sites_e": {"O1": -1.26, "O2": -1.61, "O3": -1.55, "O4": -1.54, "O5": -1.54, "O6": -1.53, "O7": -1.49, "O8": -1.49}, "mean_basin_volumes_Å3": {"K": 20.7, "Zn": 8.7, "H": 1.5, "P": 2.9, "O": 17.1}}, "ground_state": {"method": "r²SCAN", "program": "our DFT code", "energy_above_hull_meV_per_atom": 0, "magnetic_order": "none"}, "notes_on_the_results": {"notes": ["The basins leave out 2% of the cell, where the density is under 0.001 electrons per bohr³."]}, "run_times": {"this_property": ["Our DFT code, r²SCAN single point with Bader charges (31 atoms, 120 k-points): 25 s on 16 vCPUs (AMD EPYC)."]}}